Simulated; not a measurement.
{"formula": "Ti3PdN", "space_group": "Pm-3m", "property": "orbital make-up of the electronic states", "method": {"name": "r²SCAN, with Löwdin's projections of the states", "program": "our DFT code", "known_error": "In our tests on 61 crystals, our DFT code and VASP agreed within 0.05 eV on a centre and 1 point on a share nine times in ten, but another choice of orbitals often changes a share by 10 to 60% of itself, and typically moves a centre by 0.1 eV, or by 0.3 for an early metal's d and 0.7 for a metal's p."}, "notes": ["Our DFT code projects the states on free atoms' orbitals, made orthogonal by Löwdin's method, and our own script averages over energy, so counts and shares are approximate.", "A shell's centre is the mean energy of the middle 80% of its filled states, over all its element's atoms, and its marks are the means around their 10% and 90% points. Its count includes its share of the bonds, so a formally empty shell has one too.", "What a shell has below the lowest energy that is counted, as in the 2s bands of N, O and F, is left out, so its count can be short.", "Energies are from the Fermi level, and states are counted down to −12 eV. A shell may have gaps between its marks, so its centre is a mean and needn't be a level. Weight in a distant band can pull a mark far out, and the centre too.", "Densities of states are of both spins, and are converged to about 5%, except beside narrow peaks and in dips. Those at the Fermi level are averaged over about 0.1 eV, so beside a steep edge they take in its tail.", "The rest of the states lies in shells that aren't named, such as most elements' outer s, or in no orbital, as between the atoms. Most metals' empty p shells aren't projected on, so their neighbours' counts and shares take in part of that weight."], "values": {"filled_shells": {"Ti 3d": {"electrons_per_atom": 2.7, "centre_eV": -2.09, "lower_mark_eV": -5.6, "upper_mark_eV": -0.4}, "Pd 4d": {"electrons_per_atom": 9.2, "centre_eV": -3.49, "lower_mark_eV": -4.2, "upper_mark_eV": -2.4}, "N 2p": {"electrons_per_atom": 4.2, "centre_eV": -5.55, "lower_mark_eV": -6.7, "upper_mark_eV": -3.8}}, "states_at_the_fermi_level_per_eV_per_atom": 0.43, "mean_states_per_eV_per_atom_in_ranges_from_the_fermi_level": {"−1.5 to 0 eV": 0.78, "−0.3 to 0 eV": 0.46, "0 to 0.3 eV": 0.61, "0 to 1.5 eV": 0.99}, "shares_at_the_fermi_level_percent": {"Ti 3d": 79, "Pd 4d": 10, "N 2p": 1, "the rest": 10}, "states_at_the_fermi_level_per_eV_per_atom_of_its_element": {"Ti 3d": 0.57, "Pd 4d": 0.21, "N 2p": 0.023}}, "structure": {"cell": {"a": 4.091}, "sites": [["Ti", "3c", 0, 0.5, 0.5], ["Pd", "1a", 0, 0, 0], ["N", "1b", 0.5, 0.5, 0.5]], "relaxed_in": "r²SCAN", "starting_structure": "a calculated one from the Alexandria database"}, "ground_state": {"method": "r²SCAN", "program": "our DFT code", "energy_above_hull_meV_per_atom": 15, "magnetic_order": "none"}, "notes_on_the_results": {"notes": ["Within 1.5 eV of the Fermi level the density of states, per eV and atom and averaged over about 0.1 eV, is highest (1.52) at +0.35 eV. It stays above half of that from +0.23 to +0.53 eV. Within 1.5 eV of the Fermi level it is lowest (0.36) at −1.35 eV.", "The remaining notes are on the crystal's structure and ground state.", "The crystal lies 15 meV per atom above another structure of this formula, one from Alexandria in space group Imma."]}, "run_times": {"this_property": ["Our DFT code, r²SCAN single point with density of states (5 atoms, 9×9×9 k-mesh, 16×16×16 k-mesh for the density of states): 19 s on 4 vCPUs (Intel Xeon)."]}}